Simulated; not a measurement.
{"film": "amorphous In–Ga–Zn oxide (In:Ga:Zn = 1:2:1)", "defect": "an oxygen vacancy", "method": "Plane-wave PAW DFT in VASP 6.6.1, with the potentials In_d, Ga_d_GW, Zn, O and H, at 450 eV, in a periodic amorphous cell of about 72 metal atoms, made self-consistent at the one k-point (¼, ¼, ¼). Each run begins with a rough one in PBEsol, which in a charged cell gives a BRMIX warning, as it starts from neutral atoms. Every run is a single point at a structure that r²SCAN relaxed in our DFT code, in a cell that a learned potential had quenched. A defect's structure is a minimum from a search about one site. It needn't be the lowest there, nor its charge the stable one. The cell has one defect for about 100 O, and a uniform background cancels any charge. Its O are matched to the perfect film's by the least movement, which also names any vacant site, and a distance from the defect is from the nearest of that site and its H. r²SCAN and LAK are meta-GGAs, and HSE06 is a screened hybrid. A quadrupole coupling, as NMR sees it, is C_Q = eQV_zz/h, where V_zz is the largest principal value in size of the electric field gradient at the nucleus, with the atoms at rest and no spin. η is that tensor's asymmetry, from 0 to 1, and near 1 the sign of C_Q means little. Q is 2.85783 for ²H, −25.58 for ¹⁷O, 772 for ¹¹⁵In, 107 for ⁷¹Ga and 122 for ⁶⁷Zn, in mb (Pyykkö, Mol. Phys. 116, 1328, 2018), the last good to 8%. The cores are frozen, so their polarisation is left out. The atoms described are any H, any hydroxyl's O, the nearest metal to any H on metal and, where electrons are trapped, the nearby metal or pair of metals whose spheres gain most s electrons in r²SCAN. Beside an H, those must also match the metals that hold the electrons in our DFT code. If that leaves no O or no metal, the most changed one is added, which is that within 4 Å whose 1s level the defect moves most, up or down. In, Ga and Zn count as bonded to O within 2.65, 2.35 and 2.5 Å, and to H within 2.45, 2.2 and 2.25, and H to O within 1.3.", "film's_making": "The film is modelled by 8 cubic, periodic and stoichiometric cells of 171 atoms, with no surface and no hydrogen of their own. A learned potential cooled each from a melt, at 10 K/ps from 1,900 to 700 K, at no pressure. r²SCAN relaxed the cells to zero pressure, though a cube keeps a shear stress of about 1 GPa, and aged them: it put a vacancy (neutral, and +2) or a proton at each O, or a hydride beside each metal atom, relaxed, undid that and relaxed again, and kept any form that was over 0.04 eV lower with no O–O or metal–metal bond. A wider search can still find lower ones. A sputtered or ALD film isn't made so, and its structure may differ.", "known_errors": "Against PySCF's r²SCAN with all electrons in 11 small molecules, the gradients at In, Ga and Zn were on average 10 to 12% too small with the usual potentials, and 2 to 4% with semicore ones, which free the next s and p shells. With either they were about 4% too small at O, and 3% too large at H. In four cells of amorphous InGaZnO₄, semicore potentials raised In's by 10%, Ga's by 9% and Zn's by 4%. No value here is corrected for that. In five defects' cells with the usual potentials, a cutoff of 600 eV or four k-points moved an element's in r²SCAN by under 1% on average. No larger cell was tried, and no second code has repeated a film.", "lab_check": "Against seven measured couplings of Zn, Ga and O in crystalline oxides and hydroxides, r²SCAN's median miss was 20%, which misses our bar of 15%, LAK's 20% and HSE06's 18%. r²SCAN's were 20 to 26% too small at three Ga, 43% at the one Zn, and up to 17% too large at three O. With semicore potentials, which we tried afterwards, its median miss was 18%. We found none at In or H, or in a film.", "series": "Quadrupole couplings: oxygen vacancies in amorphous In–Ga–Zn oxide (In:Ga:Zn = 1:2:1)", "cell": {"name": "cell 7, site 89", "atoms_with_no_defect": "In18 Ga36 Zn18 O99", "side_Å": 12.81, "film's_density_g/cm³": 5.66}, "charge": "+2", "metals_about_the_vacant_site_in_the_perfect_film": "In2Ga", "atoms_within_4_Å_of_the_defect_or_described_below,_by_their_numbers_in_this_cell,_xyz_in_Å": "the vacant site: 0.00 0.00 0.00; Ga 28: 2.23 0.77 0.34; In 16: -0.09 -1.42 -1.95; In 12: -1.99 0.78 1.18; O 164: 0.28 -2.62 -0.17; O 91: -2.12 -1.39 1.11; O 159: 1.48 1.90 1.57; Zn 54: -0.56 -2.37 1.74; O 89: -0.10 0.57 -2.94; O 74: -2.26 -1.26 -1.62; O 169: -2.48 1.71 -0.67; O 109: 2.07 -1.05 -2.03; O 146: 2.21 1.98 -0.99; O 167: -1.11 1.53 2.82; O 95: 1.27 -2.23 2.23; O 130: 3.28 -0.57 0.76; In 6: -1.59 2.01 -2.59; Ga 29: -2.95 -2.40 -0.31; Ga 51: 1.96 -3.32 0.94", "nuclei": [{"nucleus": "¹⁷O of atom 130", "is": "the most changed O within 4 Å", "neighbours_(and_how_many_O_each_metal_has)": "Ga at 1.75 Å (3 O), Zn at 1.98 Å (4 O), In at 2.25 Å (6 O)", "from_the_defect_Å": 3.41, "in_the_perfect_film": "Ga at 1.85 Å (4 O), Zn at 1.96 Å (4 O), In at 2.21 Å (6 O)", "moved_from_there_Å": 0.23, "in_the_perfect_film_in_r²SCAN": {"C_Q_MHz": 5.18, "η": 0.76}, "C_Q_MHz": {"r²SCAN": -5.16, "LAK": -4.98, "HSE06": -5.3}, "η": {"r²SCAN": 0.83, "LAK": 0.78, "HSE06": 0.85}}, {"nucleus": "⁷¹Ga of atom 28", "is": "the most changed metal within 4 Å", "neighbours": "O at 1.75, 1.79 and 1.83 Å; nearest metal Zn at 2.59 Å", "from_the_defect_Å": 2.38, "in_the_perfect_film": "O at 1.82, 1.85, 1.86 and 1.93 Å; nearest metal Zn at 2.68 Å", "moved_from_there_Å": 0.56, "in_the_perfect_film_in_r²SCAN": {"C_Q_MHz": 19.5, "η": 0.74}, "C_Q_MHz": {"r²SCAN": 55.1, "LAK": 55.1, "HSE06": 58.0}, "η": {"r²SCAN": 0.59, "LAK": 0.59, "HSE06": 0.6}}], "other_atoms_within_4_Å": {"columns": "the atom (and its neighbours), its distance from the defect in Å, C_Q in MHz in the perfect film in r²SCAN, the same here in r²SCAN, LAK and HSE06, and η here in r²SCAN", "rows": ["In 16 (5 O, was 6 O) 2.41 -142 96 94 102 0.66", "In 12 (4 O, was 5 O) 2.44 233 -309 -304 -332 0.25", "O 164 (In2GaZn) 2.64 -2.67 -4.12 -3.95 -4.29 0.44", "O 91 (InGaZn2) 2.77 -3.42 4.14 4.02 4.26 0.89", "O 159 (InGaZn2) 2.87 3.47 3.79 3.55 3.95 0.80", "Zn 54 (5 O, was 4 O) 2.99 -27.3 -21.9 -22.1 -22.6 0.40", "O 89 (In2Ga) 3.00 6.15 6.40 5.93 6.67 0.46", "O 74 (InGa2) 3.05 5.66 5.95 5.58 6.17 0.64", "O 169 (In2Ga) 3.08 5.54 6.67 6.30 6.88 0.19", "O 109 (InGaZn) 3.09 5.23 5.67 5.37 5.82 0.20", "O 146 (Ga2Zn) 3.13 -4.90 -4.76 -4.54 -4.89 0.39", "O 167 (In2Zn) 3.40 -3.75 -4.88 -4.63 -5.10 0.41", "O 95 (Ga2Zn) 3.40 4.75 4.48 4.13 4.68 0.69", "In 6 (5 O) 3.64 -162 -183 -181 -192 0.24", "Ga 29 (4 O) 3.82 9.0 11.9 12.1 12.4 0.56", "Ga 51 (5 O) 3.97 -13.9 -19.6 -19.6 -20.3 0.30"]}, "run_times": ["r²SCAN ground state, with core levels and field gradients, in VASP, 2 runs (170 to 171 atoms): 597 to 662 s each on 16 vCPUs (AMD EPYC, Intel Xeon).", "LAK ground state, with core levels and field gradients, in VASP (170 atoms): 831 s on 16 vCPUs (AMD EPYC).", "HSE06 ground state, with core levels and field gradients, in VASP (170 atoms): 3,670 s on 16 vCPUs (AMD EPYC)."]}